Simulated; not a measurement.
{"material": "amorphous As₁₇Se₅₈Te₁₃S₁₂", "nominal_atomic_percent": {"As": 17.0, "S": 12.0, "Se": 58.0, "Te": 13.0}, "how_its_cells_were_made": "A learned potential (a NEP) cooled 6 melts of about 100 atoms (starting temperature 1200 K) at 0.7 K/ps, under 0.3 GPa, and another, PET-MAD, annealed them. VASP, in r²SCAN+rVV10 without spin, then relaxed each glass's atoms and volume at 0 K. The melts were cooled under a load, which was chosen to bring six trial glasses near their measured densities. So fast a quench leaves more disorder than a real glass has, and the composition may really crystallise or unmix.", "cell": "Number 4 of 6. One cell's values scatter about the glass's.", "atoms_in_the_cell": {"As": 18, "S": 12, "Se": 59, "Te": 13}, "structure": {"method": "A learned potential's quench, last relaxed in r²SCAN+rVV10 by our DFT code.", "cubic_cell_side_angstrom": 14.552, "positions_angstrom": {"As": [[5.73, 5.77, 2.87], [9.52, 4.99, 0.66], [5.09, 5.27, 7.07], [9.2, 3.95, 11.27], [5.55, 13.08, 14.07], [12.78, 13.77, 7.15], [13.35, 5.06, 0.25], [14.04, 9.12, 11.88], [4.24, 8.3, 13.89], [0.7, 3.44, 4.61], [1.28, 2.27, 7.62], [7.05, 10.6, 11.64], [2.18, 13.89, 13.77], [8.46, 8.32, 7.16], [8.71, 12.72, 0.28], [6.54, 2.09, 6.51], [11.66, 7.3, 7.38], [7.0, 1.87, 12.77]], "S": [[6.85, 2.67, 0.35], [1.32, 9.46, 6.6], [10.52, 9.26, 7.37], [5.91, 7.34, 4.5], [5.65, 6.49, 13.99], [3.55, 4.65, 8.45], [6.73, 0.99, 1.49], [9.41, 5.23, 2.94], [8.67, 3.18, 9.21], [13.41, 12.24, 13.88], [0.25, 7.0, 4.4], [14.32, 1.4, 9.09]], "Se": [[12.17, 10.02, 1.68], [11.87, 9.55, 11.03], [9.81, 12.72, 2.45], [2.89, 9.56, 10.23], [1.63, 0.96, 2.53], [6.73, 11.52, 0.92], [11.61, 9.19, 3.89], [12.66, 4.33, 9.51], [6.85, 4.1, 11.86], [9.94, 10.98, 13.61], [8.44, 9.27, 13.11], [6.15, 8.82, 10.34], [12.45, 3.24, 11.58], [9.45, 1.85, 12.5], [0.94, 2.13, 0.52], [4.02, 6.94, 5.59], [11.59, 13.45, 10.63], [0.29, 13.88, 8.5], [7.53, 4.25, 3.58], [0.1, 4.26, 6.84], [0.75, 7.31, 6.59], [3.27, 5.91, 11.09], [11.47, 3.57, 0.4], [13.1, 3.61, 3.55], [7.9, 10.96, 6.91], [9.12, 0.02, 7.77], [6.9, 7.06, 1.16], [7.82, 10.73, 4.55], [3.52, 11.84, 13.72], [7.97, 7.56, 9.45], [14.15, 6.9, 10.89], [3.21, 8.04, 1.52], [9.72, 5.99, 7.33], [2.62, 11.51, 2.53], [14.31, 3.92, 12.85], [2.98, 7.46, 9.2], [3.89, 3.3, 13.08], [4.86, 3.42, 5.39], [14.21, 10.63, 7.43], [10.56, 7.18, 0.68], [9.79, 1.77, 4.59], [11.78, 13.79, 13.94], [0.61, 1.17, 5.52], [6.28, 0.13, 5.13], [4.71, 0.08, 1.23], [0.68, 10.36, 10.16], [12.21, 6.85, 13.61], [9.78, 14.17, 5.52], [13.34, 12.09, 5.58], [2.35, 3.95, 0.26], [2.36, 7.09, 12.91], [8.63, 11.31, 9.98], [5.23, 1.59, 8.53], [0.9, 10.18, 3.37], [0.58, 13.63, 1.8], [0.32, 13.08, 12.48], [4.28, 9.74, 2.71], [3.19, 14.46, 11.56], [11.67, 12.2, 8.66]], "Te": [[11.71, 2.95, 5.84], [3.68, 12.44, 8.43], [11.7, 6.99, 10.13], [9.01, 8.62, 3.86], [2.44, 2.3, 11.26], [3.72, 0.08, 5.23], [6.05, 13.76, 8.83], [3.58, 11.93, 5.71], [10.68, 2.0, 8.57], [11.36, 0.08, 1.74], [14.46, 9.01, 1.33], [12.51, 6.49, 3.9], [9.01, 13.71, 10.91]]}}, "density": {"method": "The volume that VASP's r²SCAN+rVV10 gave after the learned potential's quench.", "known_error": "It was about 4% under the measured density in 32 chalcogenide glasses and films.", "g_per_cm3": 4.34}, "thermal_conductivity": {"method": "Calculated by the harmonic theory of Allen and Feldman, in r²SCAN+rVV10 without spin, by our plane-wave PAW DFT code. That relaxed the cell's atoms again at its volume, to 0.003 eV/Å, and found its force constants by perturbation theory, at 300 eV and Γ. They were interpolated to 4×4×4 wavevectors. The long-ranged forces of the Born charges are left out in this cell, where the filled and empty levels at that k-point, which may be a defect's, lie within 0.5 eV, and the levels there are smeared by 0.05 eV. A mode's diffusivity sums its couplings to the others by the heat flux, and we gave that sum's delta function a Gaussian's standard deviation of 0.36 meV, which is four spacings of the lower half of the modes. The modes have Bose–Einstein statistics, and the structure is frozen at every temperature. Anharmonicity, the long free paths of sound waves, any electrons' heat and a film's interfaces are left out.", "known_error": "It usually reads low, and it failed its check on changes. For about 35 chalcogenide glasses and films at room temperature, it gave a median of about 0.75 of the measured value, and 0.6 to 1.15 for eight in ten. Most bulk selenides read about 0.7, as did Ge₂Sb₂Te₅, the best-measured film, while one laboratory's films and two Te-rich glasses mostly read high. It followed the changes among bulk Ge–Ga–Se glasses, but among like tellurides it did worse than assuming none. Other temperatures are unchecked, and many such glasses soften or crystallise below 600 K.", "at_300_k_w_per_m_k": 0.131, "along_x_y_and_z_at_300_k_w_per_m_k": [0.131, 0.126, 0.135], "by_temperature_w_per_m_k": {"100 K": 0.123, "150 K": 0.128, "200 K": 0.129, "250 K": 0.13, "300 K": 0.131, "400 K": 0.131, "500 K": 0.132, "600 K": 0.132}}, "run_times": ["r²SCAN+rVV10 relaxation, perturbation theory and Allen–Feldman sums in our DFT code (102 atoms): 1,989 s on 16 vCPUs (Intel Xeon)."]}